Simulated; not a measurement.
{"formula": "Ba2ScO3F", "space_group": "I4mm", "property": "point defect", "of": {"defect": "Zr on Sc's site"}, "method": {"name": "HSE06 supercell at one k-point, with the atoms held where r²SCAN left them after a search in PBEsol, and corrected for its size", "program": "VASP 6.6.1, with our DFT code for the band gap and the permittivities, and pydefect 0.10.1 for the correction"}, "notes": ["Charges from +1 to −1 were calculated, in a supercell of 63 atoms whose images lie 11.1 Å apart. There, at one mean-value k-point, away from Γ, VASP relaxed ten defect structures with PBEsol, and then, with r²SCAN, the best at each charge that the defect held. A relaxation stops, often at its first step in the second functional, once it is predicted to gain under 4 meV more in the first or 8 meV in the second, and that gain is counted. One that runs out of steps may have up to 50 meV left. The size correction (after Kumagai and Oba) uses a static permittivity of 12 to 21 by axis.", "Only the nearest neighbours are listed, so longer bonds may be left out.", "The remaining notes are on the crystal's structure and ground state.", "The gap in r²SCAN is typically 20 to 30% too narrow, by our tests."], "caution": "Some of these results are doubtful; see the notes after them.", "structure": {"cell": {"a": 4.148, "c": 13.523}, "sites": [["Ba", "2a", 0, 0, 0], ["Ba", "2a", 0, 0, 0.275], ["Sc", "2a", 0, 0, 0.6258], ["O", "2a", 0, 0, 0.4764], ["O", "4b", 0, 0.5, 0.1447], ["F", "2a", 0, 0, 0.8036]], "relaxed_in": "r²SCAN", "starting_structure": "a calculated one from the Materials Project"}, "values": {"host_band_gap_eV": 5.04, "stable_charges": [1, 0], "further_charges_may_be_stable": true, "transition_levels": [{"charges": "+1/0", "above_valence_band_eV": null, "below_conduction_band_eV": null}]}, "ground_state": {"method": "r²SCAN", "program": "our DFT code", "energy_above_hull_meV_per_atom": 0, "magnetic_order": "none"}, "notes_on_the_results": {"notes": ["VASP then ran HSE06 on two of the defect's structures and on the perfect cell, with the atoms held. Those are the states that were stable in r²SCAN or might become so, with any other spin that lay lowest in PBEsol but that neither of the two could hold, and the hybrid hasn't tested any other charge. The valence-band top is the perfect cell's highest level, moved by r²SCAN's step from its k-point to the true top, and the gap of 5.0 eV is HSE06's by our DFT code.", "As the Fermi level rises through the gap, the defect's charge goes from +1 to 0. (+1/0) isn't settled: at a charge of 0, the search for a trapped electron found only one that has at most a quarter of its orbital on any one atom, and whose depth this method can't give. It isn't known whether the defect can turn negative.", "Counting from the valence-band top, the study from r²SCAN's energies, in the same gap, has (+1/0) not settled.", "At a charge of +1, it has 5 O at 2.00 to 2.08 Å and 1 F at 2.38 Å, where Sc had 5 O at 2.02 to 2.09 Å and 1 F at 2.40 Å.", "In HSE06 some of the charge is in a band at a charge of 0, so that state is left out.", "Where Zr has a partly filled d or f shell, its levels are less sure, since its structures and spins come from semilocal functionals, and a hybrid too can misplace such a shell. At a charge of −1 the extra electrons spread widely from each of the search's usual starting structures that settled in PBEsol, whose conduction band lies too low. So four distorted starting structures were relaxed again at a k-point where that band lies 0.06 eV higher. None gave a settled structure with those electrons localised in the gap. A DX centre isn't ruled out.", "These further numbers aren't settled. A state at a charge of 0 isn't counted, since some of the charge is in a band. If it is counted, then by HSE06's own states, at +1 and 0, (+1/0) lies 0.12 eV inside the conduction band. The energy of an electron in a wide orbital depends on the cell. At its one k-point, the perfect crystal's lowest empty level lies 0.47 eV above the conduction-band bottom, and the electron gains up to 0.12 eV by exchange with itself.", "HSE06 often makes so wide a gap too narrow, by a few tenths of an eV or, in the widest, by over 2 eV, so levels may lie further from one edge or both than is given, and one just inside the true gap may be missed.", "Another form of this crystal is 4 meV per atom lower, so this one may be unstable to a distortion that this supercell can't hold."], "on_the_method": {"known_error": "Twenty donors' levels were 0.13 eV from measured ones on average, but the eight deeper than 0.1 eV were 0.3 off and the worst 1.2."}}, "run_times": {"this_property": ["Our DFT code, r²SCAN single point (7 atoms, 72 k-points): 5 s on 4 vCPUs (Intel Xeon).", "Our DFT code, HSE06 single point with band energies (7 atoms, 75 k-points, bands at 2 k-points): 17 s on 16 vCPUs (Intel Xeon).", "Our DFT code, r²SCAN single point with band energies (7 atoms, 147 k-points, bands at 4 k-points): 5 s on 4 vCPUs (Intel Xeon).", "Our DFT code, r²SCAN DFPT Γ-point phonons, permittivity and Born charges with their ground state (7 atoms, 72 k-points, further k-points of its own for the field's response): 31 s on 4 vCPUs (AMD EPYC).", "pydefect, finite-size charge corrections, 18 runs: 2 to 4 s each on 4 vCPUs, summing to 49 s.", "Its runs, timed or not, include those on the perfect crystal, and the semilocal search for the defect's structures."]}}